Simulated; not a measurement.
{"formula": "Lu2MgCrO6", "space_group": "P-1", "property": "orbital make-up of the electronic states", "method": {"name": "r²SCAN+U (U = 1 eV on Cr), with Löwdin's projections of the states", "program": "our DFT code", "known_error": "In our tests on eleven compounds of Cr to Ni, VASP's U, which acts on other orbitals than our DFT code's, gave the d states 1 to 9 points more of the valence edge, in one made the lowest empty state another band's, and moved the d states' centre up by up to 0.4 eV and the anion's p down by up to 0.6 in the five where those were compared, while another choice of orbitals often changes a share by 10 to 60% of itself."}, "notes": ["Our DFT code projects the states on free atoms' orbitals, made orthogonal by Löwdin's method, and our own script averages over energy, so counts and shares are approximate.", "A shell's centre is the mean energy of the middle 80% of its filled states, over all its element's atoms, and its marks are the means around their 10% and 90% points. Its count includes its share of the bonds, so a formally empty shell has one too.", "What a shell has below the lowest energy that is counted, as in the 2s bands of N, O and F, is left out, so its count can be short.", "Energies are from the valence-band top, and states are counted down to −12 eV. A shell may have gaps between its marks, so its centre is a mean and needn't be a level. Weight in a distant band can pull a mark far out, and the centre too.", "The U lowers the filled states of the shell that it acts on and raises the empty ones, so these figures depend on its size.", "The shares of the highest filled and the lowest empty state are means over any states that are degenerate with them. Those within 0.3 eV can differ, since a flatter band nearby can outweigh that state.", "The rest of the states lies in shells that aren't named, such as most elements' outer s, or in no orbital, as between the atoms. Most metals' empty p shells aren't projected on, so their neighbours' counts and shares take in part of that weight.", "The d shell of Lu is wide enough to take in part of the neighbours' states, so its weight in the filled states can be too high.", "r²SCAN puts Lu's filled 4f levels too high, so their centre is too shallow.", "These states are calculated without spin–orbit coupling, which would split Lu 4f.", "The remaining notes are on the crystal's structure and ground state.", "r²SCAN+U can choose the wrong magnetic order, or give one to a crystal that really has none.", "With a U, an order of the d orbitals can distort a crystal far more than it really does."], "caution": "The crystal's structure or ground state is in some doubt; see the notes after the results.", "structure": {"cell": {"a": 5.295, "b": 5.295, "c": 5.344, "alpha": 91.21, "beta": 119.16, "gamma": 118.74}, "sites": [["Lu", "2i", 0.4981, 0.7163, 0.2482], ["Mg", "1a", 0, 0, 0], ["Cr", "1g", 0, 0.5, 0.5], ["O", "2i", 0.1349, 0.3251, 0.8171], ["O", "2i", 0.1424, 0.3271, 0.3287], ["O", "2i", 0.4672, 0.856, 0.7373]], "relaxed_in": "r²SCAN+U (U = 1 eV on Cr)", "starting_structure": "a calculated one from the Alexandria database"}, "values": {"filled_shells": {"Lu 5d": {"electrons_per_atom": 1.2, "centre_eV": -3.38, "lower_mark_eV": -5.1, "upper_mark_eV": -1.2}, "Lu 4f": {"electrons_per_atom": 14.0, "centre_eV": -2.64, "lower_mark_eV": -3.0, "upper_mark_eV": -2.2}, "Cr 3d": {"electrons_per_atom": 3.9, "centre_eV": -3.07, "lower_mark_eV": -5.2, "upper_mark_eV": -0.2}, "O 2p": {"electrons_per_atom": 5.0, "centre_eV": -2.79, "lower_mark_eV": -4.9, "upper_mark_eV": -1.0}}, "shares_within_0.3_eV_of_the_valence_band_top_percent": {"Cr 3d": 48, "O 2p": 44, "Lu 5d": 4, "Lu 4f": 1, "the rest": 4}, "shares_within_0.3_eV_of_the_conduction_band_bottom_percent": {"Cr 3d": 66, "O 2p": 27, "Lu 5d": 3, "the rest": 4}, "shares_of_the_highest_filled_state_percent": {"O 2p": 49, "Cr 3d": 43, "Lu 5d": 3, "Lu 4f": 1, "the rest": 3}, "shares_of_the_lowest_empty_state_percent": {"Cr 3d": 68, "O 2p": 24, "Lu 5d": 4, "the rest": 4}}, "ground_state": {"method": "r²SCAN+U", "program": "our DFT code", "energy_above_hull_meV_per_atom": 89, "magnetic_order": "antiferromagnetic", "kind_of_order_is_decided_in_this_method": false}, "notes_on_the_results": {"notes": ["The remaining notes are on the crystal's structure and ground state.", "The crystal's relaxation began in space group C2/m with 10 atoms in the primitive cell, and didn't keep that symmetry.", "The magnetic order is undecided, since the lowest states are too close to rank with confidence.", "The gap depends on the order: in r²SCAN+U and on the same k-points, another state, with a net moment of 2.0 μB per formula unit, has a gap that is 0.34 eV narrower.", "The electrons with a U may settle in several states, and this is the lowest that a search found in this cell.", "In our tests on oxides of tetravalent or pentavalent Cr, so narrow a gap in r²SCAN with a U was typically a quarter of HSE06's. So it may be several times too narrow, though the only one that we could set against measurement was too wide."]}, "run_times": {"this_property": ["Our DFT code, r²SCAN+U single point with density of states (20 atoms, 196 k-points, 1,008-point k-mesh for the density of states, spin-polarised): 4.4 min on 16 vCPUs (Intel Xeon)."]}}